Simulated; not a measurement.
{"formula": "TbFe2B2", "space_group": "I4/mmm", "property": "plasma frequency and Fermi velocity", "method": {"name": "r²SCAN", "program": "Our DFT code and BoltzTraP2 26.3.1", "known_error": "In our tests on 28 metals, its plasma frequencies missed the measured ones by 13% in the median and were mostly too high, most of all in the magnets Fe and FeSn, at 1.7 and 2.6 times the measured."}, "notes": ["BoltzTraP2 interpolated the bands from 420 irreducible k-points. The sums over the Fermi surface are at 300 K, without spin–orbit coupling. The plasma frequency is Drude's, unscreened. All electrons are taken to have one mean free path λ, which isn't calculated. Correlations that make electrons heavier are left out.", "These are the figures of the magnetic order that is given, and can change much with that order.", "The remaining notes are on the crystal's structure and ground state.", "Tb is calculated as trivalent, with its 4f electrons held in the core, so their moment and levels are left out. Its PAW file is pslibrary's, regenerated with an added f projector that was set by agreement with VASP.", "r²SCAN puts the magnetic metals Cr, Fe and Co too low in energy beside many of their compounds, so one that has been made can seem unstable, most of all where that element is among its competing phases.", "r²SCAN can give a metal moments that are too large, or that the real one lacks, and can choose the wrong order."], "caution": "The crystal's structure or ground state is in some doubt; see the notes after the results.", "values": {"plasma_frequency_eV": 3.26, "rms_fermi_velocity_1e5_m_per_s": 3.45, "resistivity_times_mean_free_path_1e-16_ohm_m2": 17.0, "lowest_plasma_frequency_eV": 2.65, "highest_plasma_frequency_eV": 3.53, "resistivity_times_mean_free_path_along_best_axis_1e-16_ohm_m2": 14.6, "resistivity_times_mean_free_path_along_worst_axis_1e-16_ohm_m2": 25.4}, "structure": {"cell": {"a": 3.488, "c": 9.936}, "sites": [["Tb", "2a", 0, 0, 0], ["Fe", "4d", 0, 0.5, 0.25], ["B", "4e", 0, 0, 0.3602]], "relaxed_in": "r²SCAN", "starting_structure": "a calculated one from the Materials Project"}, "ground_state": {"method": "r²SCAN", "program": "our DFT code", "energy_above_hull_meV_per_atom": 51, "magnetic_order_without_4f_moments": "antiferromagnetic", "kind_of_order_is_decided_in_this_method": false}, "notes_on_the_results": {"notes": ["The plasma frequency is 3.53 eV in the ab plane and 2.65 along c, with a root mean square of 3.26. On their own k-mesh, these sums have 0.41 states per eV and atom at the Fermi level.", "The resistivity times λ is 14.6 × 10⁻¹⁶ Ω m² in the ab plane and 25.4 along c, with a harmonic mean of 17.0.", "The remaining notes are on the crystal's structure and ground state.", "The magnetic order is undecided, since the lowest states are too close to rank with confidence."]}, "run_times": {"this_property": ["Our DFT code, r²SCAN single point with band energies, 5 runs (10 atoms, 784 k-points, spin-polarised): from 11 s (bands at 72 k-points) to 23 s (bands at 320 k-points) on 16 vCPUs (AMD EPYC), summing to 88 s.", "BoltzTraP2, band interpolation and Boltzmann transport, 3 runs (10 atoms, 12 bands): from 5 s (72 irreducible k-points) to 6 s (420 irreducible k-points) on 4 vCPUs (AMD EPYC), summing to 16 s.", "Together these used 25 vCPU-minutes."]}}